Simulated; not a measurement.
{"formula": "C", "space_group": "P6_3/mmc", "property": "orbital make-up of the electronic states", "method": {"name": "r²SCAN+rVV10, with Löwdin's projections of the states", "program": "our DFT code", "known_error": "In our tests on 61 crystals, our DFT code and VASP agreed within 0.05 eV on a centre and 1 point on a share nine times in ten, but another choice of orbitals often changes a share by 10 to 60% of itself, and typically moves a centre by 0.1 eV, or by 0.3 for an early metal's d and 0.7 for a metal's p."}, "notes": ["Our DFT code projects the states on free atoms' orbitals, made orthogonal by Löwdin's method, and our own script averages over energy, so counts and shares are approximate.", "A shell's centre is the mean energy of the middle 80% of its filled states, over all its element's atoms, and its marks are the means around their 10% and 90% points. Its count includes its share of the bonds, so a formally empty shell has one too.", "Energies are from the Fermi level, and states are counted down to −17 eV. A shell may have gaps between its marks, so its centre is a mean and needn't be a level. Weight in a distant band can pull a mark far out, and the centre too.", "Densities of states are of both spins, and are converged to about 5%, except beside narrow peaks and in dips. Those at the Fermi level are averaged over about 0.1 eV, so beside a steep edge they take in its tail.", "The rest of the states lies in shells that aren't named, such as most elements' outer s, or in no orbital, as between the atoms."], "caution": "The crystal's structure or ground state is in some doubt; see the notes after the results.", "values": {"filled_shells": {"C 2p": {"electrons_per_atom": 2.9, "centre_eV": -7.12, "lower_mark_eV": -13.3, "upper_mark_eV": -2.9}}, "states_at_the_fermi_level_per_eV_per_atom": 0.004, "mean_states_per_eV_per_atom_in_ranges_from_the_fermi_level": {"−1.5 to 0 eV": 0.04, "−0.3 to 0 eV": 0.008, "0 to 0.3 eV": 0.007, "0 to 1.5 eV": 0.046}, "shares_at_the_fermi_level_percent": {"C 2p": 99, "the rest": 1}, "states_at_the_fermi_level_per_eV_per_atom_of_its_element": {"C 2p": 0.004}}, "structure": {"cell": {"a": 2.455, "c": 6.679}, "sites": [["C", "2b", 0, 0, 0.25], ["C", "2c", "1/3", "2/3", 0.25]], "relaxed_in": "r²SCAN+rVV10", "starting_structure": "a calculated one from the Materials Project"}, "ground_state": {"method": "r²SCAN+rVV10", "program": "our DFT code", "energy_above_hull_meV_per_atom": 0, "magnetic_order": "none"}, "notes_on_the_results": {"notes": ["Within 1.5 eV of the Fermi level the density of states, per eV and atom and averaged over about 0.1 eV, is highest (0.16) at the upper end of that range. Within 1.5 eV of the Fermi level it is lowest (0.003) at +0.05 eV.", "The remaining notes are on the crystal's structure and ground state.", "The crystal's relaxation moved far from the starting structure.", "The ground state's bands, in r²SCAN+rVV10, touch or overlap only slightly, and that functional can close a real gap."]}, "run_times": {"this_property": ["Our DFT code, r²SCAN+rVV10 single point with density of states (4 atoms, 1,536 k-points, 9,610-point k-mesh for the density of states): 8 s on 4 vCPUs (AMD EPYC)."]}}